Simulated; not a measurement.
{"formula": "LaCuAu", "space_group": "P-6m2", "property": "relaxed structure and formation energy", "method": {"name": "r²SCAN", "program": "our DFT code", "known_error": "On alloys and other crystals with few anions or none in our tests, it missed measured formation enthalpies by 0.05 eV per atom and volumes by 1.5% on average. Its competing phases and elements may have used any of our builds. Put on one zero, their energies agreed within 0.13 meV per atom in nine of ten, but about one magnetic run in fifty ended in another state."}, "notes": ["A learned potential took the relaxation's first steps, and DFT finished it. No distortion of lower symmetry was looked for, except any that an order of spins or orbitals brings, so the crystal may be unstable against one.", "The values with spin–orbit coupling rest on a further run, with no atom moved. All the others leave it out. In our tests on six compounds, our DFT code and VASP differed by 0.01 eV per atom on average in the coupling's effect on the formation energy.", "The hull is built from a list of measured and predicted phases of these elements, in the same method. Most of those were relaxed by a learned potential and then loosely by DFT, which in a few left the potential's cell as it was.", "In our tests the cohesive energies of 22 transition metals missed by 0.4 eV per atom on average, and a compound carries its elements' errors in proportion.", "The states at the Fermi level are averaged over about 0.1 eV.", "The formation energy is relative to double hcp La, fcc Cu and fcc Au."], "values": {"formation_energy_eV_per_atom": -0.6, "energy_above_hull_meV_per_atom": 5, "cohesive_energy_eV_per_atom": 4.35, "band_gap_eV": 0.0, "states_at_fermi_level_per_eV_per_atom": 0.6, "unenhanced_sommerfeld_coefficient_mJ_per_K2_per_mol_of_atoms": 1.41, "density_g_per_cm3": 9.79, "volume_Å3_per_atom": 22.58, "magnetic_order": "none", "formation_energy_with_spin_orbit_eV_per_atom": -0.62, "band_gap_with_spin_orbit_eV": 0.0, "states_at_fermi_level_with_spin_orbit_per_eV_per_atom": 0.63, "dimensions_of_bonding": 3, "is_polar": false, "nearest_neighbours_Å": {"Cu–Au": 2.6, "La–Cu": 3.24}, "neighbours": {"La": "6 Cu at 3.24 Å, 6 Au at 3.24 Å and 2 La at 3.87 Å", "Cu": "3 Au at 2.60 Å and 6 La at 3.24 Å", "Au": "3 Cu at 2.60 Å and 6 La at 3.24 Å"}, "shortest_distances_of_other_pairs_Å": {"Cu–Cu": 3.87, "Au–Au": 3.87}, "lowest_mixture_of_other_formulas": [{"formula": "LaAu", "space_group": "Cmcm", "share_of_atoms": 0.462, "formation_energy_eV_per_atom": -0.9, "structure_is_from": "the Materials Project"}, {"formula": "LaCu13", "space_group": "Fm-3c", "share_of_atoms": 0.359, "formation_energy_eV_per_atom": -0.077, "structure_is_from": "the Materials Project"}, {"formula": "La3Au4", "space_group": "R-3", "share_of_atoms": 0.179, "formation_energy_eV_per_atom": -0.904, "structure_is_by_analogy": true}], "energy_above_that_mixture_meV_per_atom": 5}, "structure": {"cell": {"a": 4.496, "c": 3.87}, "sites": [["La", "1a", 0, 0, 0], ["Cu", "1d", "1/3", "2/3", 0.5], ["Au", "1f", "2/3", "1/3", 0.5]], "relaxed_in": "r²SCAN", "before_relaxation": {"source": "a calculated one from the Alexandria database", "space_group": "P-6m2", "cell": {"a": 4.53, "c": 3.89}, "sites": [["La", "1a", 0, 0, 0], ["Cu", "1d", "1/3", "2/3", 0.5], ["Au", "1f", "2/3", "1/3", 0.5]]}}, "notes_on_the_results": {"notes": ["Another structure of this formula, one from OQMD in space group Amm2, is level with the crystal, and has nearly the same volume.", "No lower state came from starting with parallel or opposed spins."]}, "run_times": {"relaxation_and_ground_state": ["The learned potential PET-MAD, first guess at the structure, which DFT may not use (3 atoms): 13 s on 4 vCPUs (AMD EPYC).", "Our DFT code, r²SCAN single point, 10 runs: from 5 s (3 atoms, 576 k-points, light settings) to 24 s (6 atoms, 384 k-points, spin-polarised, light settings) on 4 vCPUs (AMD EPYC), summing to 1.9 min.", "Our DFT code, r²SCAN relaxation (3 atoms, 640 k-points, 5 steps): 12 s on 4 vCPUs (AMD EPYC).", "Our DFT code, r²SCAN relaxation (3 atoms, 3,825 k-points, 6 steps): 15 s on 16 vCPUs (AMD EPYC).", "Our DFT code, r²SCAN single point with band energies (3 atoms, 810 k-points, bands at 263 k-points): 13 s on 4 vCPUs (AMD EPYC).", "Our DFT code, r²SCAN single point with density of states (3 atoms, 2,535 k-points): 15 s on 4 vCPUs (AMD EPYC).", "Our DFT code, r²SCAN+SOC single point with density of states (3 atoms, 2,535 k-points): 17 s on 16 vCPUs (AMD EPYC).", "Together these used 20 vCPU-minutes."]}}